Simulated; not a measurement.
{"formula": "RbKSe5", "space_group": "Cm", "property": "band gap", "method": {"name": "HSE06, without phonons or spin–orbit coupling, but for the values that name the coupling", "program": "dft", "known_error": "In our tests on 150 semiconductors to which it gave 1 to 4 eV, HSE06 missed the measured gap by 0.3 eV on average, and was up to about 1 eV too narrow in ionic ones."}, "notes": ["HSE06's band edges were sought on its k-mesh, at points where the ground state's bands lie at or near their edges, and where its own levels pointed to a narrower gap. So a place that symmetry doesn't fix is usually taken from those bands, and is only rough.", "Coordinates of k are in the reciprocal axes of the conventional cell."], "structure": {"cell": {"a": 10.701, "b": 8.333, "c": 5.137, "beta": 116.42}, "sites": [["Rb", "2a", 0, 0, 0], ["K", "2a", 0.3664, 0, 0.7172], ["Se", "2a", 0.6827, 0, 0.3593], ["Se", "4b", 0.0998, 0.2705, 0.6136], ["Se", "4b", 0.2673, 0.2672, 0.1071]], "relaxed_in": "r²SCAN+rVV10", "starting_structure": "a calculated one from the Open Quantum Materials Database"}, "values": {"band_gap_eV": 1.48, "gap_type": "indirect", "valence_top_at": "Γ", "conduction_bottom_at": "near k = (1, 0.36, −0.5)", "least_direct_gap_eV": 1.83, "least_direct_gap_at": "near k = (1, 0.25, −0.5)", "band_gap_with_spin_orbit_eV": 1.46}, "ground_state": {"method": "r²SCAN+rVV10", "program": "dft", "energy_above_hull_meV_per_atom": 5, "band_gap_eV": 1.0, "magnetic_order": "none"}, "notes_on_the_results": {"notes": ["The gap with spin–orbit coupling is HSE06's, less the 0.02 eV that the coupling takes from the gap in r²SCAN on this structure."]}, "run_times": {"this_property": ["HSE06 single point with band energies (7 atoms, 90 k-points, bands at 6 k-points): 52 s on 16 vCPUs (Intel Xeon).", "r²SCAN single point, 2 runs (7 atoms): 10 s (196 k-points) and 13 s (45 k-points) on 4 vCPUs.", "r²SCAN single point with band energies, 3 runs (7 atoms, 45 k-points): from 5 s (bands at 10 k-points) to 34 s (bands at 79 k-points) on 4 vCPUs, summing to 57 s.", "r²SCAN+SOC single point with band energies (7 atoms, 45 k-points, with a search for the band edges over many further k-points): 47 s on 16 vCPUs (Intel Xeon).", "Together these used 32 vCPU-minutes.", "Of these, the runs added for a study of the band edges with spin–orbit coupling (methods run: r²SCAN, r²SCAN+SOC) used 18 vCPU-minutes.", "A calculation may also rest on runs that weren't added for it."]}}